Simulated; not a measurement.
{"formula": "Tl3Ac2BiS6", "space_group": "C2/m", "property": "Bader charges", "method": {"name": "r²SCAN+rVV10, with Bader's analysis of the density", "program": "our DFT code", "known_error": "In our tests on over 100 crystals, our DFT code's and VASP's mean charges of an element differed by 0.01 e in the median, and by about 0.3 e at most, in perchlorates, where our DFT code's match a calculation with all the electrons."}, "notes": ["A Bader charge is not an oxidation state: in a salt it's usually smaller, and in an alloy it also counts how the atoms share the space.", "Our own script averages the atoms' charges, and gives any maximum of the density on a bond between two like atoms of a non-metal or metalloid to those atoms.", "The values leave out spin–orbit coupling.", "The remaining notes are on the crystal's structure and ground state.", "Without spin–orbit coupling, the gap in r²SCAN+rVV10 of a compound of Pb, Bi or Po can be far wider than the real one, as it is in PbTe and Bi₂Te₃.", "With spin–orbit coupling a gap in r²SCAN+rVV10 is usually too narrow, so it needn't be nearer the real one than the gap without."], "structure": {"cell": {"a": 7.461, "b": 12.905, "c": 7.741, "beta": 108.7}, "sites": [["Tl", "2a", 0, 0, 0], ["Tl", "4g", 0, 0.3324, 0], ["Bi", "2d", 0, 0.5, 0.5], ["Ac", "4h", 0, 0.1666, 0.5], ["S", "4i", 0.2518, 0, 0.7175], ["S", "8j", 0.2311, 0.3398, 0.7122]], "relaxed_in": "r²SCAN+rVV10", "starting_structure": "a calculated one from the Alexandria database"}, "values": {"mean_charges_e": {"Tl": 0.59, "Bi": 1.36, "Ac": 2.05, "S": -1.21}, "mean_basin_volumes_Å3": {"Tl": 31.5, "Bi": 22.6, "Ac": 24.8, "S": 31.0}}, "ground_state": {"method": "r²SCAN+rVV10", "program": "our DFT code", "energy_above_hull_meV_per_atom": 40, "magnetic_order": "none"}, "run_times": {"this_property": ["Our DFT code, r²SCAN+rVV10 single point with Bader charges (12 atoms, 5×5×5 k-mesh): 22 s on 16 vCPUs (Intel Xeon)."]}}